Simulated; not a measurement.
{"formula": "SrNiSi", "space_group": "P2_13", "property": "orbital make-up of the electronic states", "method": {"name": "r²SCAN, with Löwdin's projections of the states", "program": "our DFT code", "known_error": "In our tests on 61 crystals, our DFT code and VASP agreed within 0.05 eV on a centre and 1 point on a share nine times in ten, but another choice of orbitals often changes a share by 10 to 60% of itself, and typically moves a centre by 0.1 eV, or by 0.3 for an early metal's d and 0.7 for a metal's p."}, "notes": ["Our DFT code projects the states on free atoms' orbitals, made orthogonal by Löwdin's method, and our own script averages over energy, so counts and shares are approximate.", "A shell's centre is the mean energy of the middle 80% of its filled states, over all its element's atoms, and its marks are the means around their 10% and 90% points. Its count includes its share of the bonds, so a formally empty shell has one too.", "Energies are from the Fermi level, and states are counted down to −12 eV, or −17 for Si 3p. A shell may have gaps between its marks, so its centre is a mean and needn't be a level. Weight in a distant band can pull a mark far out, and the centre too.", "Densities of states are of both spins, and are converged to about 5%, except beside narrow peaks and in dips. Those at the Fermi level are averaged over about 0.1 eV, so beside a steep edge they take in its tail.", "The rest of the states lies in shells that aren't named, such as most elements' outer s, or in no orbital, as between the atoms. Most metals' empty p shells aren't projected on, so their neighbours' counts and shares take in part of that weight.", "The empty d shell of Sr is projected on for the shares, and not for the counts.", "The d shell of Sr is wide enough to take in part of the neighbours' states, so its weight at the Fermi level can be too high."], "structure": {"cell": {"a": 6.287}, "sites": [["Sr", "4a", 0.1105, 0.1105, 0.1105], ["Ni", "4a", 0.8431, 0.8431, 0.8431], ["Si", "4a", 0.4035, 0.4035, 0.4035]], "relaxed_in": "r²SCAN", "starting_structure": "a calculated one from the Open Quantum Materials Database"}, "values": {"filled_shells": {"Ni 3d": {"electrons_per_atom": 9.0, "centre_eV": -2.01, "lower_mark_eV": -3.1, "upper_mark_eV": -1.1}, "Si 3p": {"electrons_per_atom": 3.5, "centre_eV": -2.58, "lower_mark_eV": -4.2, "upper_mark_eV": -0.6}}, "states_at_the_fermi_level_per_eV_per_atom": 0.2, "mean_states_per_eV_per_atom_in_ranges_from_the_fermi_level": {"−1.5 to 0 eV": 0.68, "−0.3 to 0 eV": 0.26, "0 to 0.3 eV": 0.18, "0 to 1.5 eV": 0.44}, "shares_at_the_fermi_level_percent": {"Si 3p": 35, "Sr 4d": 28, "Ni 3d": 27, "the rest": 10}, "states_at_the_fermi_level_per_eV_per_atom_of_its_element": {"Sr 4d": 0.16, "Ni 3d": 0.16, "Si 3p": 0.21}}, "ground_state": {"method": "r²SCAN", "program": "our DFT code", "energy_above_hull_meV_per_atom": 0, "magnetic_order": "none"}, "notes_on_the_results": {"notes": ["Within 1.5 eV of the Fermi level the density of states, per eV and atom and averaged over about 0.1 eV, is highest (1.94) at the lower end of that range. Within 1.5 eV of the Fermi level it is lowest (0.18) at +0.15 eV."]}, "run_times": {"this_property": ["Our DFT code, r²SCAN single point with density of states, 2 runs (12 atoms, 6×6×6 k-mesh, 11×11×11 k-mesh for the density of states): 22 to 24 s each on 16 vCPUs (AMD EPYC).", "Of these, the runs added for the analysis of the shells (methods run: r²SCAN) used 5.9 vCPU-minutes.", "Of these, the runs added for the analysis of the Fermi level (methods run: r²SCAN) used 6.4 vCPU-minutes.", "A calculation may also rest on runs that weren't added for it."]}}